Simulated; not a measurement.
{"property": "XPS core-level shifts at a defect", "host": "hexagonal La₂O₃", "formula": "La2O3", "space_group": "P-3m1", "defect": "Al on a site of La next to Y on a site of La", "symbol": "Al_La–Y_La(0)", "charge": 0, "series": ["Core-level shifts of Al in hexagonal La₂O₃", "Core-level shifts of Y in hexagonal La₂O₃", "Core-level shifts of the host's atoms around a guest on a site of La next to Y on a site of La in hexagonal La₂O₃"], "method": "Every value is calculated by DFT, and not measured, in the plane-wave PAW program VASP 6.6.1. The cell has 120 sites, on a lattice from r²SCAN in our DFT code, with one mean-value k-point, a cutoff of 410 eV and the PAW files Al_GW, La, O and Y_sv. The start is the lowest state of this charge in an earlier search of many sites, shapes and spins, in r²SCAN and HSE06. Its relaxation is in the meta-GGA r²SCAN, as a closed shell. That state's bonds, charges and core levels are used to choose at most three atoms, within 5.5 Å of the defect. On that structure, r²SCAN, the screened hybrid HSE06 and the GGA PBEsol give each one's binding energy as the difference of two total energies (ΔSCF), without and with a whole core hole. Its electron leaves the cell, the valence electrons relax, and the atoms and the other core electrons are held. The hole has no spin, and there is no spin–orbit coupling. Such an energy holds a constant of the PAW file, so only its shift is given, from a reference in the same supercell. Our own code aligns each cell with the perfect one by its far atoms' core levels, and takes out the potential of a charged defect's images, as Kumagai and Oba's point charges (Phys. Rev. B 89, 195205) in the crystal's calculated static permittivity. Bader charges are from critic2, with the smooth valence density summed in the whole density's basins, so they can differ from all-electron ones. The warm-ups start from neutral atoms' density, which in a charged cell draws a harmless warning from VASP's mixer (BRMIX).", "definitions": "A positive shift is to a higher binding energy. It's that between two peaks of one sample, with one Fermi level, in the limit of few defects. A defect that moves the Fermi level also moves all the peaks together, which isn't counted. A charged defect's own potential is counted, with no screening by free carriers or by a nearby defect of the other sign. The initial-state part is from the Kohn–Sham core level in the ground state, and the screening part is the rest, which is negative where the electrons screen the hole better than at the reference. The final state is the one that an SCF with a closed shell reached, and there are no satellites, widths or intensities. Few atoms lie beside a dilute defect, so a shift doesn't show that its peak could be seen. A small v is a vacancy.", "lab_check": "This method missed its lab check, whose mark was a mean miss of 25%. On 36 shifts of a host's atom with one or two known bonds changed, r²SCAN's mean miss was 0.63 eV, or 56% of the measured shifts' mean size (59% in HSE06 and 52% in PBEsol). Of the 34 that were measured at 0.3 eV or more, it gave 33 the right sign and 1 almost no shift, but it gave the smaller shift of Si–H in silicon the wrong sign. All are lines of O, C, Si, Ge or As, so no metal's line was checked, and none was measured at a lone defect in a bulk crystal. They are of the same bond at a surface, at an interface or in a film, where its strain, screening and charge differ. Our shift was too large in 13 of the 14 where our defect was charged (mostly O–H), and too small in 15 of the 22 where it was neutral. On 6 shifts between two forms of a guest, mostly in heavily doped or implanted samples, r²SCAN's mean miss was 2.55 eV (89%), with every sign right. Most of that miss is from two shifts in SiO₂ between forms of opposite charge, which it made about 2.5 times too large.", "known_error": "In our tests in r²SCAN, a cell about twice as large moved 35 shifts at 16 charged defects by a mean 0.02 eV (1.5% of their mean size) and at most 0.08, and 12 shifts at 6 neutral ones by a mean 0.04 eV (6%) and at most 0.15, at a deep defect in silicon. A cutoff of 600 eV with harder PAW files for the light elements moved 20 shifts by a mean 0.01 eV (0.7%). Like atoms' core levels in the perfect cells differ by up to 0.04 eV, and mostly by under 0.01, so a shift of under 0.1 eV means little. Searching 61 defects again, with three times the random moves, found a lower state at 7 of their 183 stable charges (4%).", "notes": ["In our tests on a few gas molecules, the frozen core of this PAW file for Al put two Al 2p shifts a mean 0.15 eV (12%) off all-electron ΔSCF's in PySCF."], "lines": [{"line": "Al 2p", "atom": "Al1", "which": "the defect's own Al", "neighbours_in_r²SCAN": "4 O at 1.79 to 1.81 Å and 1 Y at 3.22 Å", "Bader_charge_in_r²SCAN_e": 2.45, "against": "the line of Al_La(0) in the same crystal", "shift_eV": {"r²SCAN": -0.01, "HSE06": -0.01, "PBEsol": -0.01}, "agreement_between_methods": "The three methods agree that it's within 0.1 eV of zero. They span 0.00 eV.", "parts_in_r²SCAN_eV": {"initial_state": -0.02, "screening": 0.01}, "alignment_and_images_included_in_r²SCAN_eV": -0.07, "reference_sites_in_r²SCAN": [{"neighbours": "4 O at 1.79 to 1.82 Å", "Bader_charge_e": 2.45}]}, {"line": "Y 3d", "atom": "Y2", "which": "the defect's own Y", "neighbours_in_r²SCAN": "7 O at 2.20 to 2.77 Å and 1 Al at 3.22 Å", "Bader_charge_in_r²SCAN_e": 2.19, "against": "the line of Y_La(0) in the same crystal", "shift_eV": {"r²SCAN": 0.04, "HSE06": 0.06, "PBEsol": 0.03}, "agreement_between_methods": "The three methods agree that it's within 0.1 eV of zero. They span 0.03 eV.", "parts_in_r²SCAN_eV": {"initial_state": 0.01, "screening": 0.03}, "alignment_and_images_included_in_r²SCAN_eV": -0.11, "reference_sites_in_r²SCAN": [{"neighbours": "7 O at 2.25 to 2.69 Å", "Bader_charge_e": 2.19}]}, {"line": "O 1s", "atom": "O3", "which": "the O whose bonds the defect changes most, or one of several such, which is on or near a site of its own, 1.8 Å from the nearest part of the defect", "neighbours_in_r²SCAN": "1 Al at 1.79 Å, 2 La at 2.49 to 2.51 Å and 1 Y at 2.60 Å", "Bader_charge_in_r²SCAN_e": -1.53, "against": "the line of O on the same kind of site in the perfect crystal", "shift_eV": {"r²SCAN": 0.43, "HSE06": 0.43, "PBEsol": 0.36}, "shift_from_the_mean_line_of_all_its_sites_eV": {"r²SCAN": 0.56, "HSE06": 0.56, "PBEsol": 0.49}, "agreement_between_methods": "The three methods agree on the sign. They span 0.07 eV, or 17% of their mean size.", "parts_in_r²SCAN_eV": {"initial_state": 0.07, "screening": 0.36}, "alignment_and_images_included_in_r²SCAN_eV": -0.22, "reference_sites_in_r²SCAN": [{"share": 0.33, "neighbours": "6 La at 2.73 Å", "Bader_charge_e": -1.44, "shift_from_the_mean_eV": -0.26}, {"is_this_atom's": true, "share": 0.67, "neighbours": "4 La at 2.37 to 2.45 Å", "Bader_charge_e": -1.36, "shift_from_the_mean_eV": 0.13}]}], "structure_in_r²SCAN": {"shape": "One Al lies 0.90 Å from a 7-fold site of La, with 4 O at 1.79 to 1.81 Å and 1 Y at 3.22 Å. One Y lies on a 7-fold site of La, with 7 O at 2.20 to 2.77 Å and 1 Al at 3.22 Å. Those two atoms are 3.22 Å apart.", "largest_force_eV_per_Å": 0.03, "triplet_above_the_closed_shell_at_this_structure_and_k_point_eV": 4.29, "nearest_and_most_shifted_atoms": {"columns": "atom, x, y and z (Å from the defect's middle), Bader charge (e), and initial-state shift (eV; Al 2p, La 3d, O 1s and Y 3d) from its own site in the perfect crystal, or for one of the defect's own atoms from its reference", "rows": ["Al1 -1.000 -0.549 1.137 +2.45 -0.02", "Y2 1.001 0.549 -1.137 +2.19 +0.01", "O3 0.539 0.315 1.411 -1.53 +0.07", "O4 -2.554 0.321 1.359 -1.53 +0.12", "O5 -1.025 -2.332 1.350 -1.53 +0.13", "O6 -0.936 -0.500 -0.674 -1.50 +0.17", "O7 2.766 -0.513 -0.358 -1.39 +0.06", "O8 0.914 2.650 -0.398 -1.39 +0.03", "O9 2.708 1.550 -2.514 -1.45 +0.03", "O10 1.003 -1.573 -2.585 -1.45 -0.01", "O11 -0.977 1.720 -2.685 -1.44 +0.02", "La12 -1.026 -2.820 -1.216 +2.09 +0.12", "La13 -2.997 0.568 -1.202 +2.09 +0.05", "O14 -1.043 2.058 3.612 -1.41 -0.31", "O15 1.238 -1.892 3.636 -1.41 -0.29", "O16 -3.320 -1.877 3.608 -1.41 -0.29", "La17 2.872 -0.576 -4.078 +2.09 -0.19", "La18 0.899 -3.856 2.018 +2.10 +0.20", "La19 -2.910 2.758 2.021 +2.11 +0.16", "La20 -2.963 -3.857 2.019 +2.11 +0.18"]}, "references": {"Al_La(0)": "One Al lies 0.88 Å from a 7-fold site of La, with 4 O at 1.79 to 1.82 Å.", "Y_La(0)": "One Y lies on a 7-fold site of La, with 7 O at 2.25 to 2.69 Å."}, "primitive_cell_Å": ["3.9352 0.0000 0.0000", "-1.9676 3.4080 0.0000", "0.0000 0.0000 6.1270"], "supercell_matrix": [[2, 4, 0], [2, -2, 0], [-1, -2, -2]], "nearest_image_Å": 13.6}, "run_times": ["r²SCAN relaxation in VASP, with core levels and a triplet's single point, 3 runs (120 atoms): 2,129 to 2,304 s each on 16 vCPUs (AMD EPYC, Intel Xeon).", "r²SCAN relaxation of the perfect cell in VASP, with core levels (120 atoms): 1,021 s on 16 vCPUs (AMD EPYC).", "r²SCAN single point in VASP, and its Bader charges in critic2, 4 runs (120 atoms): 481 to 1,910 s each on 16 vCPUs (AMD EPYC).", "r²SCAN single points without a core hole and with each, in VASP, from a semilocal warm-up, 4 runs (120 atoms): 1,868 to 5,207 s each on 16 vCPUs (AMD EPYC, Intel Xeon).", "HSE06 single point without a core hole, in VASP, from a semilocal warm-up, 4 runs (120 atoms): 1,284 to 1,659 s each on 16 vCPUs (AMD EPYC, Intel Xeon).", "HSE06 single point with a core hole, in VASP, from a semilocal warm-up, 7 runs (120 atoms): 1,027 to 2,229 s each on 16 vCPUs (AMD EPYC, Intel Xeon).", "PBEsol single points without a core hole and with each, in VASP, from a semilocal warm-up, 4 runs (120 atoms): 328 to 1,007 s each on 16 vCPUs (AMD EPYC, Intel Xeon).", "PBEsol single point without a core hole, in VASP, from a semilocal warm-up (120 atoms): 292 s on 16 vCPUs (AMD EPYC)."]}